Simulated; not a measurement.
{"formula": "MnGaAlSe4", "space_group": "I-4", "property": "orbital make-up of the electronic states", "method": {"name": "r²SCAN+rVV10, with Löwdin's projections of the states", "program": "our DFT code", "known_error": "In our tests on 61 crystals, our DFT code and VASP agreed within 0.05 eV on a centre and 1 point on a share nine times in ten, but another choice of orbitals often changes a share by 10 to 60% of itself, and typically moves a centre by 0.1 eV, or by 0.3 for an early metal's d and 0.7 for a metal's p."}, "notes": ["Our DFT code projects the states on free atoms' orbitals, made orthogonal by Löwdin's method, and our own script averages over energy, so counts and shares are approximate.", "A shell's centre is the mean energy of the middle 80% of its filled states, over all its element's atoms, and its marks are the means around their 10% and 90% points. Its count includes its share of the bonds, so a formally empty shell has one too.", "The shares of the highest filled and the lowest empty state are means over any states that are degenerate with them. Those within 0.3 eV can differ, since a flatter band nearby can outweigh that state.", "The rest of the states lies in shells that aren't named, such as most elements' outer s, or in no orbital, as between the atoms. Most metals' empty p shells aren't projected on, so their neighbours' counts and shares take in part of that weight.", "These states are calculated without spin–orbit coupling, which would split Se 4p.", "The remaining notes are on the crystal's structure and ground state.", "Without a U, the gap in r²SCAN+rVV10 of a compound with moments on an open d shell can be several times too narrow.", "r²SCAN+rVV10 can choose the wrong magnetic order, or give one to a crystal that really has none."], "values": {"filled_shells": {"Mn 3d": {"electrons_per_atom": 5.3, "centre_eV": -2.52, "lower_mark_eV": -3.6, "upper_mark_eV": -0.7}, "Ga 4s": {"electrons_per_atom": 1.0, "centre_eV": -7.12, "lower_mark_eV": -13.2, "upper_mark_eV": -4.3}, "Ga 4p": {"electrons_per_atom": 1.7, "centre_eV": null, "lower_mark_eV": null, "upper_mark_eV": -1.5}, "Al 3p": {"electrons_per_atom": 1.7, "centre_eV": null, "lower_mark_eV": null, "upper_mark_eV": -1.6}, "Se 4p": {"electrons_per_atom": 4.7, "centre_eV": -2.34, "lower_mark_eV": -4.9, "upper_mark_eV": -0.5}}, "shares_within_0.3_eV_of_the_valence_band_top_percent": {"Se 4p": 78, "Mn 3d": 16, "Ga 4p": 2, "Al 3p": 1, "the rest": 4}, "shares_within_0.3_eV_of_the_conduction_band_bottom_percent": {"Mn 3d": 54, "Ga 4s": 16, "Se 4p": 15, "Ga 4p": 2, "Al 3p": 2, "the rest": 12}, "shares_of_the_highest_filled_state_percent": {"Se 4p": 79, "Mn 3d": 13, "Ga 4p": 2, "Al 3p": 1, "the rest": 4}, "shares_of_the_lowest_empty_state_percent": {"Mn 3d": 45, "Ga 4s": 23, "Se 4p": 20, "Al 3p": 2, "Ga 4p": 1, "the rest": 10}}, "structure": {"cell": {"a": 5.668, "c": 10.735}, "sites": [["Mn", "2a", 0, 0, 0], ["Ga", "2b", 0, 0, 0.5], ["Al", "2c", 0, 0.5, 0.25], ["Se", "8g", 0.2343, 0.2471, 0.6352]], "relaxed_in": "r²SCAN+rVV10", "starting_structure": "a calculated one from the Open Quantum Materials Database"}, "ground_state": {"method": "r²SCAN+rVV10", "program": "our DFT code", "energy_above_hull_meV_per_atom": 0, "magnetic_order": "antiferromagnetic"}, "notes_on_the_results": {"notes": ["Part of Ga 4p lies far down, among the s bands, which pull its lower mark down to −12.6 eV, and can pull its centre too, which comes out at −5.48 eV, so neither is given as a value.", "Part of Al 3p lies far down, among the s bands, which pull its lower mark down to −12.8 eV, and can pull its centre too, which comes out at −5.72 eV, so neither is given as a value.", "Energies are from the valence-band top, and states are counted down to −12 eV, or −17 for Ga 4s, Ga 4p, Al 3p and Se 4p. A shell may have gaps between its marks, so its centre is a mean and needn't be a level. Weight in a distant band can pull a mark far out, and the centre too."]}, "run_times": {"this_property": ["Our DFT code, r²SCAN+rVV10 single point with density of states (14 atoms, 60 k-points, 594-point k-mesh for the density of states, spin-polarised): 2.3 min on 16 vCPUs (AMD EPYC)."]}}